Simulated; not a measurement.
{"formula": "Bi4ZnO9", "space_group": "P2/c", "property": "Bader charges", "method": {"name": "r²SCAN, with Bader's analysis of the density", "program": "our DFT code", "known_error": "In our tests on over 100 crystals, our DFT code's and VASP's mean charges of an element differed by 0.01 e in the median, and by about 0.3 e at most, in perchlorates, where our DFT code's match a calculation with all the electrons."}, "notes": ["Sites are numbered by element in the order of the structure's list, and are given only where an element's atoms differ by 0.05 e or more.", "A Bader charge is not an oxidation state: in a salt it's usually smaller, and in an alloy it also counts how the atoms share the space.", "Our own script averages the atoms' charges, and gives any maximum of the density on a bond between two like atoms of a non-metal or metalloid to those atoms.", "The values leave out spin–orbit coupling.", "The remaining notes are on the crystal's structure and ground state.", "The gap of an oxide of Zn, Cd, In or tetravalent Sn in r²SCAN is often half the real one."], "values": {"mean_charges_e": {"Bi": 2.29, "Zn": 1.36, "O": -1.17}, "charges_of_unlike_sites_e": {"Bi1": 2.59, "Bi2": 1.99}, "mean_basin_volumes_Å3": {"Bi": 16.0, "Zn": 10.4, "O": 14.1}}, "structure": {"cell": {"a": 8.087, "b": 5.69, "c": 11.118, "beta": 128.01}, "sites": [["Bi", "4g", 0.2049, 0.1856, 0.0628], ["Bi", "4g", 0.3701, 0.283, 0.849], ["Zn", "2e", 0, 0.2103, 0.25], ["O", "2f", 0.5, 0.0515, 0.25], ["O", "4g", 0.1212, 0.1452, 0.612], ["O", "4g", 0.1686, 0.3785, 0.2038], ["O", "4g", 0.2407, 0.0016, 0.4136], ["O", "4g", 0.3097, 0.4537, -0.0009]], "relaxed_in": "r²SCAN", "starting_structure": "a calculated one from the Alexandria database"}, "ground_state": {"method": "r²SCAN", "program": "our DFT code", "energy_above_hull_meV_per_atom": 64, "magnetic_order": "none"}, "run_times": {"this_property": ["Our DFT code, r²SCAN single point with Bader charges (28 atoms, 100 k-points): 19 s on 16 vCPUs (AMD EPYC)."]}}